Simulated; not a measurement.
{"formula": "BaPbSiS4", "space_group": "P2_1/m", "property": "spin–orbit splittings at the band edges", "method": {"name": "r²SCAN with spin–orbit coupling", "program": "dft", "known_error": "In our tests on 11 semiconductors with no atom heavier than tellurium, r²SCAN's split-off energies were typically 5% under the measured ones (in Carrier and Wei, arXiv:cond-mat/0403409), while its gaps are usually too narrow, and its spin splittings have had only one test against measurement (Sakano et al., arXiv:1205.3005)."}, "notes": ["The bands, and so the gap, were made self-consistent with spin–orbit coupling, with no atom moved.", "The crystal has an inversion, which with time reversal keeps every level twofold, so no band's spins are split.", "The ground state's gap with the coupling is from another run, whose band edges were sought in another way.", "Coordinates of k are in the reciprocal axes of the conventional cell.", "The remaining notes are on the crystal's structure and ground state.", "The gap in r²SCAN+rVV10 is typically 20 to 30% too narrow, by our tests.", "With spin–orbit coupling a gap in r²SCAN+rVV10 is usually too narrow, so it needn't be nearer the real one than the gap without."], "values": {"r²SCAN_gap_without_the_coupling_eV": 2.96, "r²SCAN_gap_with_the_coupling_eV": 2.57, "valence_top_at": "near k = (0.31, 0.27, 0.25)", "conduction_bottom_at": "near k = (0.5, 0.31, 0)", "valence_spin_splitting_meV": 0, "valence_spin_splitting_coefficient_α_eV_Å": 0, "conduction_spin_splitting_meV": 0, "conduction_spin_splitting_coefficient_α_eV_Å": 0}, "structure": {"cell": {"a": 6.553, "b": 6.673, "c": 8.6, "beta": 109.19}, "sites": [["Ba", "2e", 0.2086, 0.25, 0.4233], ["Pb", "2e", 0.274, 0.25, 0.9614], ["Si", "2e", 0.7069, 0.25, 0.7989], ["S", "2e", 0.889, 0.25, 0.054], ["S", "2e", 0.9105, 0.25, 0.6497], ["S", "4f", 0.4996, 0.4982, 0.258]], "relaxed_in": "r²SCAN+rVV10", "starting_structure": "a calculated one from the Alexandria database"}, "ground_state": {"method": "r²SCAN+rVV10", "program": "dft", "energy_above_hull_meV_per_atom": 0, "magnetic_order": "none"}, "notes_on_the_results": {"notes": ["Without the coupling, neither edge is a threefold level that lies clear of the other bands, so no split-off energy is given."]}, "run_times": {"this_property": ["r²SCAN single point (14 atoms, 24 k-points): 9 s on 4 vCPUs (Intel Xeon).", "r²SCAN single point (14 atoms, 120 k-points): 7 s on 16 vCPUs (AMD EPYC).", "r²SCAN single point with band energies, 2 runs (14 atoms, 24 k-points): 10 s (bands at 87 k-points) and 15 s (bands at 54 k-points) on 16 vCPUs (Intel Xeon).", "r²SCAN single point with band energies (14 atoms, 24 k-points, bands at 23 k-points): 15 s on 4 vCPUs (Intel Xeon).", "r²SCAN+SOC single point with band energies (14 atoms, 24 k-points, with a search for the band edges over many further k-points): 8 s on 16 vCPUs (AMD EPYC).", "Together these used 12 vCPU-minutes."]}}